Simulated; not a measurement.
{"material": "amorphous SiO₂/largely crystalline HfO₂ with an oxide layer of 50% Li and 50% Ti", "family": "dipole layers between amorphous silica and largely crystalline hafnia", "design": {"dopant": "Li", "codopant": "Ti", "share": 50}, "added_cations_1e14_per_cm2": {"Li": 3.63, "Ti": 3.63}, "method": "Learned potentials made this structure. NEP89 quenched the two films, and PET-MAD relaxed them, and then, with every mass set to 25 u, melted the middle of the stack at 5000 K, held it at 3200 K for 4.5 ps, cooled it to 1400 K in 9 ps and then to 100 K, and relaxed it. r²SCAN at 500 eV (PAW, Γ point, dipole correction) then relaxed it for up to 12 steps, towards 0.12 eV/Å. Atoms tagged 0 stayed where the potentials put them, and those tagged 2 moved as one body. The undoped stacks' and crystalline oxides' values were calculated beforehand in the DFT code, with the same PAW files. A threshold shift is the vacuum step of a blank, which is the same stack with a layer of HfO₂, less this stack's.", "check_against_measurements": "This method missed its check: for six elements, differences between mean shifts were 0.32 V off, where 0.25 was allowed and predicting no change gives 0.44. That supports a large change's direction, and not its size. The other quantities are unchecked. No measured shift was compared for Li. Measured with Ti alone, in other stacks: about +0.25 V for 1 nm of its oxide (Maeng et al., Applied Physics Letters 96, 082905, 2010).", "limits": "There is no silicon channel, gate metal or fixed charge, and the layer was put at the interface by hand. The potentials have no explicit long-range electrostatics. PET-MAD's energies favour large dipoles more than r²SCAN's do, so it probably exaggerates differences between layers. The slab's free faces can set its gap. The melt's height is fixed by an assumed volume for each oxide, which the added thickness mostly repeats.", "note": "This is one small glass. Its step scatters from glass to glass by 0.6 to 1.2 V, depending on the layer, so only the mean of many is a prediction. A state's shares are as the DFT code divides it among the atoms, and another division would give other shares.", "zero_of_the_shifts": "The blank only adds HfO₂ to HfO₂, which should shift nothing, yet its vacuum step lies 0.26 ± 0.05 V from that of the stack with no layer, for an unknown cause. So the zero of these shifts is unsure by about that much, and those from the blank were mostly more negative than the measured ones.", "threshold_shift_of_all_cells_V": {"mean": -0.652, "standard_error": 0.075, "cells": 128, "mean_from_the_stack_with_no_layer": -0.387}, "r2SCAN": {"vacuum_step_hafnia_less_silica_eV": -0.568, "slab_gap_eV": 3.356, "highest_filled_state_shares": {"O": 0.95, "Si": 0.0, "Hf": 0.04, "Li": 0.0, "Ti": 0.0}, "lowest_empty_state_shares": {"O": 0.17, "Si": 0.01, "Hf": 0.02, "Li": 0.0, "Ti": 0.8}, "threshold_shift_V": -1.092, "largest_force_left_eV_per_angstrom": 0.117, "dopants": {"Li": {"effective_coordination_number": 3.32, "oxygen_bond_angstrom": 1.996, "share_of_its_oxygens_on_Si": 0.5, "share_of_its_oxygens_on_Hf": 0.57}, "Ti": {"effective_coordination_number": 4.8, "oxygen_bond_angstrom": 1.908, "share_of_its_oxygens_on_Si": 0.4, "share_of_its_oxygens_on_Hf": 0.6}}, "Si_O_Si_bridges": 43, "oxygens_on_one_Si": 10, "O_O_bonds": 0}, "structure_from_the_learned_potentials": {"cell_angstrom": [10.5, 10.5, 28.0], "elements": "O O O O O O Si O O O O Si O Si O O O O O O Si Si O O O Si O O Si Si O O Si O O O Si Si O O O Si O Si O Si O O O O O Si Si Si O O Si Si O Si O Si O Si O O O Si O O O Si O Hf Hf O O Hf O Hf Hf O O Hf O O Hf O O O O O Hf Hf Hf O O O O O O Hf O Hf O O O Hf O Hf O Hf Hf Hf O O Hf O O O O O O Hf O O O O O O O O Hf O O O Hf Hf O O Hf Hf O O Li Ti Li Ti O Ti O O O Li O O O O Li O Ti O", "tags": "011100101001001010101011100101000010110010110100011001110010010011011101122211221122222221111111222122221222111221111121211112221121122121222111111111111111111111", "positions_angstrom": [[5.513, 0.102, 5.46], [9.474, 0.54, 9.613], [5.121, 9.95, 11.468], [6.2, 7.687, 10.47], [1.048, 9.253, 6.224], [4.401, 6.578, 8.348], [4.32, 3.164, 9.537], [0.268, 1.223, 5.419], [4.334, 1.726, 10.307], [9.171, 1.807, 7.405], [7.974, 6.078, 5.291], [3.902, 6.351, 15.758], [6.774, 4.021, 6.269], [9.333, 6.546, 8.033], [5.199, 5.855, 12.44], [2.059, 8.61, 8.537], [6.735, 0.497, 9.751], [5.366, 3.629, 8.351], [9.532, 6.608, 9.617], [2.837, 3.448, 8.911], [5.061, 7.715, 9.322], [8.251, 4.642, 6.069], [6.158, 8.197, 13.078], [7.627, 6.151, 13.526], [8.965, 1.797, 14.712], [6.03, 10.327, 8.474], [4.247, 4.987, 6.306], [1.609, 3.974, 14.841], [10.263, 1.562, 8.558], [2.32, 8.664, 10.117], [8.074, 7.434, 7.478], [4.642, 2.486, 6.052], [9.298, 1.867, 5.785], [9.106, 3.44, 5.347], [3.492, 1.109, 12.759], [2.879, 0.58, 5.959], [4.986, 4.252, 12.297], [0.234, 6.434, 10.691], [4.71, 0.629, 7.933], [7.489, 8.835, 5.364], [2.616, 10.148, 10.673], [4.408, 0.924, 6.343], [1.164, 7.78, 10.842], [8.155, 0.398, 10.574], [7.22, 0.104, 7.421], [6.097, 6.642, 13.533], [5.75, 8.758, 8.237], [9.016, 5.047, 7.459], [2.831, 7.26, 6.403], [1.833, 3.089, 11.517], [7.834, 9.501, 11.4], [1.318, 0.357, 6.339], [1.547, 7.996, 7.13], [1.552, 3.601, 10.019], [5.299, 6.355, 14.916], [1.304, 5.263, 10.186], [7.268, 7.373, 6.044], [4.265, 6.544, 6.726], [4.474, 4.292, 10.713], [5.257, 3.793, 6.738], [1.049, 0.831, 7.876], [9.089, 5.507, 13.264], [5.643, 7.14, 6.084], [7.098, 10.354, 5.809], [6.348, 3.428, 12.459], [3.726, 7.842, 10.3], [0.276, 7.023, 7.412], [3.874, 0.507, 11.325], [6.564, 1.429, 14.052], [0.27, 2.903, 9.316], [8.124, 0.929, 5.147], [6.34, 8.87, 11.629], [9.222, 9.804, 15.36], [0.517, 1.896, 22.422], [0.518, 7.151, 22.421], [5.77, 3.049, 22.844], [4.019, 10.072, 17.33], [9.239, 3.445, 17.563], [9.272, 8.301, 22.845], [9.269, 9.736, 21.317], [0.591, 0.767, 18.672], [5.726, 7.188, 18.878], [2.263, 8.299, 22.847], [7.517, 7.152, 22.426], [7.517, 0.647, 20.836], [4.017, 0.647, 20.834], [2.268, 4.485, 21.324], [5.768, 8.3, 22.853], [9.268, 5.858, 22.794], [5.596, 4.636, 19.058], [5.877, 2.013, 19.099], [9.332, 7.229, 18.88], [5.757, 8.809, 17.408], [0.172, 0.814, 15.249], [7.594, 0.801, 18.819], [9.369, 9.942, 19.132], [7.521, 3.373, 21.029], [4.018, 5.898, 20.839], [0.521, 5.89, 20.841], [0.215, 2.11, 16.816], [0.519, 3.364, 21.032], [4.017, 7.149, 22.425], [5.765, 0.609, 22.791], [2.267, 9.734, 21.315], [9.968, 5.859, 14.573], [0.518, 8.614, 21.022], [2.27, 5.856, 22.795], [5.769, 4.489, 21.32], [2.519, 6.605, 14.961], [3.955, 0.915, 18.726], [2.24, 7.291, 18.775], [5.767, 9.737, 21.321], [9.272, 4.487, 21.323], [7.502, 6.193, 18.623], [2.301, 4.79, 19.212], [7.443, 2.027, 17.055], [2.341, 3.112, 16.631], [7.557, 7.525, 17.081], [2.266, 3.046, 22.852], [2.226, 2.032, 18.409], [4.018, 3.372, 21.035], [4.179, 7.458, 16.917], [0.577, 4.609, 17.128], [3.862, 6.13, 18.72], [7.479, 4.54, 17.323], [9.267, 0.606, 22.789], [4.019, 8.62, 21.036], [0.517, 0.64, 20.837], [5.882, 9.738, 15.58], [0.574, 10.007, 17.08], [7.517, 5.899, 20.841], [0.793, 1.383, 13.419], [9.381, 8.625, 17.336], [9.268, 3.048, 22.849], [5.766, 5.858, 22.793], [2.257, 10.162, 19.264], [7.518, 1.903, 22.418], [0.622, 6.091, 18.699], [7.517, 8.621, 21.034], [2.266, 0.604, 22.788], [4.017, 1.899, 22.42], [7.494, 0.428, 15.512], [0.323, 7.12, 16.793], [9.337, 4.698, 19.137], [4.073, 0.167, 15.552], [2.158, 2.52, 13.351], [3.315, 5.86, 10.486], [5.927, 3.274, 17.803], [7.642, 9.951, 17.376], [0.941, 5.735, 15.525], [9.295, 2.016, 18.945], [3.898, 3.644, 13.303], [5.822, 9.988, 19.164], [2.394, 8.917, 17.756], [3.62, 5.05, 16.762], [9.975, 6.158, 12.058], [8.956, 3.943, 13.043], [8.309, 1.546, 11.674], [4.979, 2.057, 13.497], [2.417, 1.563, 15.359], [7.862, 2.458, 13.148], [4.389, 2.546, 17.109]]}, "structure_after_r2SCAN": {"cell_angstrom": [10.5, 10.5, 28.0], "elements": "O O O O O O Si O O O O Si O Si O O O O O O Si Si O O O Si O O Si Si O O Si O O O Si Si O O O Si O Si O Si O O O O O Si Si Si O O Si Si O Si O Si O Si O O O Si O O O Si O Hf Hf O O Hf O Hf Hf O O Hf O O Hf O O O O O Hf Hf Hf O O O O O O Hf O Hf O O O Hf O Hf O Hf Hf Hf O O Hf O O O O O O Hf O O O O O O O O Hf O O O Hf Hf O O Hf Hf O O Li Ti Li Ti O Ti O O O Li O O O O Li O Ti O", "tags": "011100101001001010101011100101000010110010110100011001110010010011011101122211221122222221111111222122221222111221111121211112221121122121222111111111111111111111", "positions_angstrom": [[5.513, 0.102, 5.46], [9.503, 0.504, 9.572], [5.179, 9.899, 11.296], [6.239, 7.609, 10.418], [1.048, 9.253, 6.224], [4.401, 6.578, 8.348], [4.322, 3.182, 9.532], [0.268, 1.223, 5.419], [4.368, 1.733, 10.264], [9.171, 1.807, 7.405], [7.974, 6.078, 5.291], [4.105, 6.474, 15.673], [6.774, 4.021, 6.269], [9.333, 6.546, 8.033], [5.411, 5.835, 12.406], [2.059, 8.61, 8.537], [6.771, 0.548, 9.717], [5.366, 3.629, 8.351], [9.539, 6.609, 9.617], [2.837, 3.448, 8.911], [5.068, 7.697, 9.314], [8.251, 4.642, 6.069], [6.219, 8.219, 12.991], [7.811, 6.265, 13.517], [9.234, 1.673, 14.522], [6.03, 10.327, 8.474], [4.247, 4.987, 6.306], [1.84, 4.026, 14.724], [10.263, 1.562, 8.558], [2.346, 8.668, 10.114], [8.074, 7.434, 7.478], [4.642, 2.486, 6.052], [9.298, 1.867, 5.785], [9.106, 3.44, 5.347], [3.724, 1.083, 12.733], [2.879, 0.58, 5.959], [5.174, 4.244, 12.222], [0.269, 6.437, 10.663], [4.71, 0.629, 7.933], [7.489, 8.835, 5.364], [2.658, 10.153, 10.663], [4.408, 0.924, 6.343], [1.185, 7.788, 10.833], [8.187, 0.388, 10.53], [7.22, 0.104, 7.421], [6.268, 6.681, 13.482], [5.75, 8.758, 8.237], [9.016, 5.047, 7.459], [2.831, 7.26, 6.403], [1.96, 3.13, 11.509], [7.884, 9.457, 11.287], [1.318, 0.357, 6.339], [1.547, 7.996, 7.13], [1.577, 3.598, 10.029], [5.521, 6.407, 14.883], [1.321, 5.264, 10.158], [7.268, 7.373, 6.044], [4.265, 6.544, 6.726], [4.535, 4.32, 10.69], [5.257, 3.793, 6.738], [1.049, 0.831, 7.876], [9.239, 5.551, 13.31], [5.643, 7.14, 6.084], [7.098, 10.354, 5.809], [6.508, 3.374, 12.306], [3.742, 7.828, 10.305], [0.276, 7.023, 7.412], [3.952, 0.499, 11.272], [6.743, 1.582, 14.168], [0.28, 2.883, 9.347], [8.124, 0.929, 5.147], [6.396, 8.832, 11.524], [9.542, 9.746, 15.281], [0.905, 1.916, 22.299], [0.906, 7.171, 22.297], [6.158, 3.07, 22.721], [4.456, 10.215, 17.169], [9.602, 3.449, 17.457], [9.659, 8.321, 22.722], [9.656, 9.756, 21.194], [0.968, 0.774, 18.547], [6.066, 7.205, 18.7], [2.651, 8.319, 22.724], [7.905, 7.173, 22.302], [7.905, 0.667, 20.713], [4.405, 0.667, 20.711], [2.656, 4.506, 21.201], [6.156, 8.321, 22.73], [9.656, 5.879, 22.671], [6.006, 4.676, 18.941], [6.25, 2.038, 18.978], [9.691, 7.247, 18.781], [6.102, 8.829, 17.305], [0.46, 0.77, 15.139], [7.965, 0.832, 18.708], [9.74, 9.959, 18.996], [7.909, 3.393, 20.906], [4.406, 5.918, 20.716], [0.909, 5.91, 20.718], [0.534, 2.13, 16.653], [0.907, 3.384, 20.908], [4.405, 7.169, 22.302], [6.153, 0.629, 22.668], [2.655, 9.754, 21.192], [10.161, 5.922, 14.582], [0.906, 8.634, 20.899], [2.658, 5.877, 22.672], [6.157, 4.51, 21.196], [2.76, 6.689, 14.805], [4.321, 0.988, 18.609], [2.58, 7.326, 18.73], [6.155, 9.758, 21.198], [9.659, 4.508, 21.2], [7.868, 6.203, 18.501], [2.675, 4.802, 19.083], [7.837, 2.056, 16.957], [2.669, 3.202, 16.539], [7.931, 7.55, 16.98], [2.654, 3.066, 22.729], [2.564, 2.064, 18.259], [4.406, 3.392, 20.911], [4.39, 7.591, 16.819], [0.925, 4.639, 17.026], [4.186, 6.178, 18.623], [7.865, 4.572, 17.189], [9.655, 0.626, 22.666], [4.407, 8.641, 20.913], [0.905, 0.66, 20.714], [6.264, 9.65, 15.419], [0.946, 10.029, 16.945], [7.905, 5.92, 20.718], [1.109, 1.315, 13.359], [9.73, 8.645, 17.241], [9.656, 3.069, 22.726], [6.154, 5.879, 22.67], [2.655, 10.199, 19.122], [7.906, 1.923, 22.295], [0.974, 6.112, 18.604], [7.905, 8.641, 20.911], [2.654, 0.624, 22.664], [4.405, 1.919, 22.297], [7.809, 0.396, 15.42], [0.698, 7.149, 16.712], [9.705, 4.719, 19.021], [4.502, 0.217, 15.356], [2.403, 2.558, 13.371], [3.322, 5.867, 10.681], [6.318, 3.316, 17.692], [7.97, 9.98, 17.267], [1.214, 5.781, 15.427], [9.679, 2.032, 18.844], [4.113, 3.641, 13.258], [6.192, 10.004, 19.055], [2.803, 8.94, 17.616], [3.815, 5.169, 16.649], [10.07, 6.135, 12.05], [9.052, 3.983, 13.174], [8.392, 1.493, 11.662], [5.2, 2.069, 13.393], [2.815, 1.706, 15.226], [8.017, 2.46, 13.132], [4.732, 2.698, 17.04]]}, "run_times": ["melt and quench of 2 cells with the learned potential PET-MAD, 64 runs (162 atoms): 2,114 to 5,623 s each on 4 vCPUs (AMD EPYC, Intel Xeon).", "r²SCAN relaxation, 128 runs (162 atoms): 72 to 1,006 s each on 16 vCPUs (AMD EPYC, Intel Xeon).", "HSE06 single point, 4 runs (162 atoms): 407 to 1,090 s each on 16 vCPUs (AMD EPYC, Intel Xeon)."]}